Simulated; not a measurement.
{"formula": "Fe2Pt4Cu3", "space_group": "C2/m", "property": "Bader charges", "method": {"name": "r²SCAN, with Bader's analysis of the density", "program": "our DFT code", "known_error": "In our tests on over 100 crystals, our DFT code's and VASP's mean charges of an element differed by 0.01 e in the median, and by about 0.3 e at most, in perchlorates, where our DFT code's match a calculation with all the electrons."}, "notes": ["Sites are numbered by element in the order of the structure's list, and are given only where an element's atoms differ by 0.05 e or more.", "A Bader charge is not an oxidation state: in a salt it's usually smaller, and in an alloy it also counts how the atoms share the space.", "Our own script averages the atoms' charges, and gives any maximum of the density on a bond between two like atoms of a non-metal or metalloid to those atoms.", "Electrons between the atoms, as in an electride, count as an atom's unless the density has a maximum there.", "The values leave out spin–orbit coupling.", "The remaining notes are on the crystal's structure and ground state.", "r²SCAN puts the magnetic metals Cr, Fe and Co too low in energy beside many of their compounds, so one that has been made can seem unstable, most of all where that element is among its competing phases.", "r²SCAN can give a metal moments that are too large, or that the real one lacks, and can choose the wrong order."], "values": {"mean_charges_e": {"Fe": 0.89, "Pt": -0.63, "Cu": 0.25}, "charges_of_unlike_sites_e": {"Pt1": -0.65, "Pt2": -0.6, "Cu1": 0.31, "Cu2": 0.21}, "mean_basin_volumes_Å3": {"Fe": 9.8, "Pt": 17.4, "Cu": 10.7}}, "structure": {"cell": {"a": 8.174, "b": 3.862, "c": 7.95, "beta": 104.66}, "sites": [["Fe", "4i", 0.3298, 0, 0.7758], ["Pt", "4i", 0.0091, 0, 0.3328], ["Pt", "4i", 0.3344, 0, 0.1127], ["Cu", "2a", 0, 0, 0], ["Cu", "4i", 0.3368, 0, 0.4513]], "relaxed_in": "r²SCAN", "starting_structure": "a calculated one from the Alexandria database"}, "ground_state": {"method": "r²SCAN", "program": "our DFT code", "energy_above_hull_meV_per_atom": 43, "magnetic_order": "ferromagnetic"}, "run_times": {"this_property": ["Our DFT code, r²SCAN single point with Bader charges (9 atoms, 768 k-points, spin-polarised): 67 s on 16 vCPUs (AMD EPYC)."]}}